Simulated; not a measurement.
{"material": "amorphous Hf₄₀Ta₂₃Te₃₇ oxide", "family": "optical oxide films and glasses", "design": {"base": "Hf", "second": "Ta", "second_percent": 23, "third": "Te", "third_percent": 37, "fourth": null, "fourth_percent": 0}, "nominal_atomic_percent": {"Hf": 12.84, "O": 67.9, "Ta": 7.38, "Te": 11.88}, "method": "One cell of this glass, which learned potentials quenched from the melt and DFT then relaxed. One cell's values scatter about the glass's. Springs kept the hot anions from pairing. So fast a quench leaves more disorder than a real glass has, and the composition may really crystallise or unmix. VASP then calculated the cells in r²SCAN+rVV10 at one k-point, without spin. A cell counts as relaxed if no force is over 0.15 eV/Å. A learned potential proposes how the ions follow a strain or a field, and directions in which it slides are pinned. That can leave one cell's modulus a fifth too high. The moduli are Voigt's averages, an upper bound. Neighbours are counted within 1.32 times the cation's usual distance to its three nearest anions, and their means are over the cations. The mean bond length averages each kind of bond's median. The formation energy is from the elements' crystals and molecules, whose runs had their own cutoff and k-meshes, with no correction. The electrons' responses are plain r²SCAN's. The spectrum is of independent electrons on a finer mesh, with the empty bands raised by HSE06's shift. Tauc's line is fitted where α is 30,000 to 200,000 per cm, and no gap is given where it ends well below the cells' lowest transitions. The index is at 633 nm, from ε∞ in a finite field, with that spectrum's dispersion.", "check_against_measurements": {"summary": "Against measurements on dense films and bulk glasses of oxides and oxynitrides, this method's mean error, and its root-mean-square error in a change, were: density 1% low and 5% (45 cases); Young's modulus 18% low and 21% (29 cases); index 1% high and 3% (34 cases); dielectric constant κ 3% low and 37% (76 cases); Tauc gap 13% low and 23% (31 cases, and 1 with no value). Over amorphous materials of all sorts, they were 1% high and 2% for 50 bond lengths, and 1% high and 13% for 53 coordination numbers. No formation energy or thermal conductivity was compared.", "properties": {"density": {"bar": "met", "least_change_taken_as_resolved": "12%"}, "Young's modulus": {"bar": "missed, with an error in a change of 21% (23% among films), against a bar of 11% and 64% for predicting no change", "least_change_taken_as_resolved": "26%"}, "refractive index": {"bar": "missed, with an error in a change of 4.1% among films, against a bar of 3.5% and 19% for predicting no change", "least_change_taken_as_resolved": "7%"}, "dielectric constant κ": {"bar": "missed, with an error in a change of 37% (45% among films), against a bar of 15% and 90% for predicting no change", "least_change_taken_as_resolved": "57%"}, "Tauc gap": {"bar": "missed, with an error in a change of 23%, against a bar of 9% and 39% for predicting no change", "least_change_taken_as_resolved": "26%"}, "mean bond length": {"bar": "missed, with an error in a change of 2.7% among films, against a bar of 2% and 22% for predicting no change", "least_change_taken_as_resolved": "4%"}, "mean coordination number": {"bar": "missed, with an error in a change of 13% (15% among films), against a bar of 10% and 69% for predicting no change", "least_change_taken_as_resolved": "17%"}}}, "atoms_in_the_cell": {"Hf": 13, "O": 70, "Ta": 8, "Te": 12}, "density_g_per_cm3": 7.371, "youngs_modulus_gpa": 79.177, "mean_coordination": 5.121, "mean_bond_length_angstrom": 2.024, "formation_energy_ev_per_atom": -2.598, "static_dielectric_constant": 20.105, "refractive_index": 2.102, "tauc_gap_ev": 4.066, "bulk_modulus_gpa": 53.116, "shear_modulus_gpa": 31.632, "electronic_dielectric_constant": 4.229, "hse06_gap_between_levels_at_gamma_ev": 4.146, "failures": [], "structure_from_the_learned_potential": {"cubic_cell_side_angstrom": 11.262, "positions_angstrom": {"Hf": [[9.874, 10.247, 1.031], [3.735, 2.083, 8.331], [5.335, 3.476, 3.943], [0.423, 1.643, 1.958], [9.63, 8.751, 9.11], [2.919, 4.769, 6.913], [5.156, 7.778, 7.853], [0.94, 7.015, 11.147], [2.263, 4.73, 2.288], [11.252, 0.191, 6.143], [8.714, 2.046, 11.03], [7.89, 8.964, 3.269], [2.628, 2.155, 5.146]], "O": [[2.617, 8.307, 1.389], [10.559, 2.814, 10.147], [4.025, 0.936, 6.6], [4.397, 1.464, 3.901], [8.082, 9.118, 0.997], [2.44, 5.519, 0.338], [8.826, 3.785, 0.893], [10.973, 1.378, 7.784], [8.627, 4.902, 3.603], [9.625, 10.25, 10.325], [6.174, 6.378, 9.0], [7.451, 8.415, 8.072], [3.999, 3.437, 10.666], [4.38, 3.955, 8.122], [7.261, 10.535, 4.684], [9.094, 10.765, 2.945], [5.597, 5.304, 0.842], [9.422, 3.915, 6.096], [6.461, 3.053, 2.312], [0.269, 8.831, 0.755], [1.773, 4.022, 4.149], [10.949, 5.574, 10.581], [8.419, 1.295, 9.199], [6.92, 7.291, 2.703], [9.754, 8.308, 2.57], [11.131, 9.617, 5.183], [0.449, 2.138, 5.343], [10.055, 2.498, 3.001], [0.993, 10.5, 8.019], [2.202, 1.416, 9.373], [3.176, 9.342, 6.975], [7.449, 5.798, 6.692], [2.306, 7.183, 9.708], [0.218, 8.271, 9.548], [0.783, 3.541, 1.502], [10.982, 6.937, 4.657], [8.791, 4.643, 9.048], [7.831, 0.421, 0.686], [2.088, 0.892, 0.802], [9.42, 0.728, 5.406], [3.94, 3.76, 5.373], [3.498, 10.525, 2.101], [1.967, 0.085, 5.408], [3.847, 3.441, 2.223], [5.727, 8.072, 0.346], [5.543, 1.265, 8.921], [2.066, 9.992, 10.355], [10.279, 0.986, 0.666], [6.894, 2.97, 10.721], [4.053, 8.774, 9.089], [0.835, 4.94, 6.513], [2.302, 2.756, 7.031], [1.989, 1.581, 3.216], [8.684, 7.269, 10.027], [0.457, 10.749, 2.125], [0.633, 6.409, 2.035], [3.841, 6.526, 7.151], [6.256, 10.134, 2.43], [1.001, 7.979, 7.156], [7.223, 11.221, 7.229], [5.816, 8.884, 6.229], [9.672, 7.045, 7.565], [2.07, 4.69, 8.934], [9.638, 9.655, 7.22], [6.14, 5.196, 4.387], [2.943, 8.76, 4.251], [4.947, 1.392, 0.86], [6.906, 2.886, 5.195], [8.519, 8.371, 5.18], [3.309, 6.27, 3.114]], "Ta": [[7.981, 6.296, 8.51], [3.614, 1.151, 2.16], [5.568, 3.288, 0.671], [2.117, 8.812, 8.668], [10.687, 8.078, 6.213], [7.6, 9.508, 6.472], [1.899, 10.12, 0.955], [7.736, 4.604, 5.265]], "Te": [[3.935, 8.017, 2.842], [3.691, 10.448, 5.602], [6.517, 10.22, 0.574], [0.287, 7.988, 3.116], [8.218, 0.844, 3.996], [3.571, 5.21, 9.987], [10.754, 4.378, 9.123], [0.505, 0.635, 9.322], [9.93, 4.322, 2.28], [7.088, 1.694, 7.967], [6.917, 6.725, 0.863], [11.181, 4.028, 5.148]]}}, "structure_relaxed_by_dft": {"cubic_cell_side_angstrom": 11.308, "positions_angstrom": {"Hf": [[9.933, 10.228, 1.04], [3.806, 2.073, 8.466], [5.313, 3.573, 3.939], [0.43, 1.677, 1.817], [9.698, 8.766, 9.147], [3.082, 4.755, 6.977], [5.261, 7.791, 7.93], [1.001, 7.081, 11.168], [2.247, 4.739, 2.196], [0.041, 0.289, 6.198], [8.727, 2.07, 11.115], [7.927, 8.969, 3.277], [2.477, 2.39, 4.972]], "O": [[2.663, 8.307, 1.233], [10.583, 2.83, 10.251], [4.257, 0.53, 7.091], [4.28, 1.562, 4.009], [8.072, 9.206, 1.011], [2.456, 5.529, 0.259], [8.861, 3.784, 0.965], [11.017, 1.431, 7.851], [8.692, 4.808, 3.661], [9.647, 10.242, 10.393], [6.26, 6.402, 9.129], [7.468, 8.408, 8.102], [4.037, 3.438, 10.65], [4.573, 3.868, 8.039], [7.342, 10.603, 4.745], [9.145, 10.792, 2.968], [5.585, 5.274, 0.85], [9.433, 3.978, 6.201], [6.44, 3.067, 2.349], [0.287, 8.862, 0.743], [1.599, 4.042, 3.965], [11.053, 5.601, 10.637], [8.465, 1.342, 9.276], [6.981, 7.299, 2.685], [9.791, 8.359, 2.551], [11.235, 9.74, 5.303], [0.396, 2.284, 5.426], [10.206, 2.543, 2.993], [0.94, 10.568, 8.062], [2.142, 1.493, 9.396], [2.915, 9.331, 6.867], [7.424, 5.803, 6.765], [2.354, 7.201, 9.686], [0.242, 8.296, 9.608], [0.778, 3.567, 1.346], [11.035, 7.026, 4.66], [8.886, 4.653, 9.119], [7.765, 0.49, 0.727], [2.163, 0.891, 0.773], [9.508, 0.756, 5.408], [3.792, 3.994, 5.194], [3.471, 10.541, 2.148], [2.031, 0.317, 5.557], [3.796, 3.383, 2.18], [5.672, 8.048, 0.396], [5.65, 1.326, 9.113], [2.083, 10.039, 10.348], [10.234, 0.955, 0.694], [6.927, 3.021, 10.817], [4.055, 8.875, 8.98], [0.981, 4.854, 6.535], [2.588, 2.64, 6.961], [1.895, 1.512, 3.18], [8.768, 7.291, 10.068], [0.47, 10.823, 2.027], [0.721, 6.482, 2.056], [3.967, 6.525, 7.212], [6.304, 10.204, 2.497], [0.907, 7.976, 7.223], [7.285, 11.26, 7.35], [5.805, 8.977, 6.319], [9.682, 7.084, 7.579], [2.237, 4.636, 8.946], [9.616, 9.679, 7.266], [6.188, 5.268, 4.374], [2.639, 8.426, 4.066], [4.969, 1.354, 0.918], [6.821, 2.953, 5.251], [8.552, 8.43, 5.21], [3.541, 6.144, 2.858]], "Ta": [[8.048, 6.308, 8.561], [3.594, 1.129, 2.202], [5.559, 3.267, 0.688], [2.102, 8.85, 8.651], [10.686, 8.163, 6.221], [7.618, 9.566, 6.533], [1.93, 10.146, 0.913], [7.722, 4.628, 5.31]], "Te": [[3.885, 7.979, 2.791], [3.688, 10.611, 5.803], [6.526, 10.33, 0.643], [0.32, 8.058, 3.13], [8.293, 0.813, 4.017], [3.633, 5.257, 10.051], [10.811, 4.376, 9.227], [0.492, 0.651, 9.371], [9.997, 4.339, 2.304], [7.122, 1.696, 8.053], [6.881, 6.727, 0.847], [11.148, 4.14, 5.244]]}}, "run_times": ["melt and quench on the learned potential PET-MAD-S 1.6 (with VASP's single points, to correct its pressure), 6 runs (96 to 103 atoms): 6,931 to 12,001 s each on 4 vCPUs (AMD EPYC).", "r²SCAN+rVV10 relaxation in VASP, 6 runs (96 to 103 atoms): 435 to 1,520 s each on 16 vCPUs (AMD EPYC).", "r²SCAN response to a field in VASP, 4 runs (96 to 103 atoms): 995 to 2,765 s each on 16 vCPUs (AMD EPYC, Intel Xeon).", "r²SCAN+rVV10 force constants in VASP, 4 runs (96 to 103 atoms): 605 to 895 s each on 16 vCPUs (AMD EPYC, Intel Xeon).", "r²SCAN+rVV10 elastic constants in VASP, 6 runs (96 to 103 atoms): 1,066 to 1,827 s each on 16 vCPUs (AMD EPYC).", "HSE06 levels in VASP, 4 runs (96 to 103 atoms): 241 to 293 s each on 16 vCPUs (AMD EPYC, Intel Xeon).", "r²SCAN optical spectrum in VASP, 4 runs (96 to 103 atoms): 460 to 1,073 s each on 16 vCPUs (AMD EPYC, Intel Xeon)."]}